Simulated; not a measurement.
{"formula": "La3Ag2Zn3", "space_group": "Cmcm", "property": "optical response and colour of a metal", "method": {"name": "r²SCAN", "program": "dft", "known_error": "In our tests on 21 metals, its reflectance near 633 nm missed the measured one by 4 percentage points in the median, but by 19 to 28 in copper, TiN and AuAl₂, and in an earlier test by 38 in VN."}, "notes": ["The spectrum is that of independent particles, without local fields or spin–orbit coupling. The free electrons' damping isn't calculated, but taken as 0.1 eV. The transitions between bands are smeared by 0.1 eV, and their lifetimes, which would smooth peaks and dips, are left out.", "A reflectance is a flat surface's at normal incidence, and the colour is that of its mirror reflection in daylight. They and ε are means over polarisations. The film is free-standing and has that mean ε, and the sunlight is AM1.5G. The sphere is far smaller than the wavelength, and a value for a range is a mean over photon energy.", "r²SCAN puts the filled d bands of Ag too high, so any transitions from them begin too low, in a true metal by some tenths of an eV. r²SCAN misplaces the f levels of La, so the transitions from or to them are unreliable.", "The lowest plasmon is taken as the first energy at which ε₁ rises through zero with an ε₂ under 2, or under 5 if that zero is sharp. The strongest peak of energy loss can lie far higher. Over 8 eV ε₁ often grazes zero, so the plasmon can be many eV wide, and another zero could have counted. Its energy hasn't been tested against measurement."], "structure": {"cell": {"a": 4.73, "b": 10.671, "c": 15.517}, "sites": [["La", "4c", 0, 0.1175, 0.25], ["La", "8f", 0, 0.3975, 0.1032], ["Ag", "8f", 0, 0.3043, 0.6], ["Zn", "4c", 0, 0.8267, 0.25], ["Zn", "8f", 0, 0.1059, 0.0404]], "relaxed_in": "r²SCAN", "starting_structure": "a calculated one from the Alexandria database"}, "values": {"unscreened_plasma_energy_of_free_electrons_eV": 2.58, "least_unscreened_plasma_energy_over_polarisations_eV": 2.39, "polarisation_of_plasmon_and_onset": "along a", "lowest_plasmon_eV": 11.65, "interband_onset_eV": null, "reflectance_percent": {"450 nm": 56, "550 nm": 62, "633 nm": 66, "650 nm": 66}, "permittivity_at_633_nm": {"ε1": -11, "ε2": 14}, "interband_ε2": {"0.5 eV": 103, "0.75 eV": 70, "1 eV": 49, "1.25 eV": 30, "1.5 eV": 22, "2 eV": 14, "3 eV": 6.8, "5 eV": 5.0}, "plasmonic_quality_−ε1/ε2_at_633_nm": 0.74, "colour_CIELAB": {"L*": 83, "a*": 1, "b*": 6, "C*": 6}, "sunlight_absorbed_by_an_opaque_piece_percent": 34, "daylight_through_a_10_nm_film_percent": 33, "width_of_hyperbolic_range_eV": 0.0, "absorption_of_a_small_sphere_in_water_um2_per_um3": {"400 to 700 nm": 27, "700 to 1350 nm": 4.6}, "mean_interband_ε2_from_800_to_2500_nm": 51}, "ground_state": {"method": "r²SCAN", "program": "dft", "energy_above_hull_meV_per_atom": 25, "magnetic_order": "none"}, "notes_on_the_results": {"notes": ["The free electrons' plasma energy is 2.58 eV (2.9 along a, 2.4 along b and 2.4 along c). The plasmon is given for light polarised along a, where the crystal conducts best. That polarisation's ε₁ first rises through zero at 3.52 eV, but with an ε₂ of 5.2 that is too damped to count as a plasmon. The lowest zero that is sharp, or has little loss, is the plasmon at 11.65 eV.", "For light polarised along a, the ε₂ of the transitions between bands is already over 1 at 0.3 eV, the lowest energy that is looked at, so no onset is given. A clear window, in which it stays under 1 just above the plasmon, is looked for only where the plasmon lies under 5 eV.", "At 633 nm, depending on the polarisation, it reflects 64% along a, 70% along b and 65% along c, a contrast of 6 points.", "The absorption of a small sphere of it in water has no strong, clear peak between 0.5 and 5 eV, but rises to 73 μm² per μm³ by 5 eV. The sphere's plasmon needs ε₁ near −3.5 and a small ε₂.", "From 3.53 eV to 4.63 eV, ε₁ is negative for one polarisation and positive for another, and that is the widest of several such stretches. But to count as hyperbolic it has to be larger in size than ε₂ in both, and no such range is 0.05 eV wide. Within that stretch it comes nearest at 4.08 eV, where ε is 1.5 + 6.0i along a, −1.4 + 5.1i along b and −0.84 + 6.2i along c."]}, "run_times": {"this_property": ["r²SCAN single point with independent-particle optics (16 atoms, 160 k-points, 40-point k-mesh for the optics, 289 bands, k·p interpolation between the k-points): 75 s on 16 vCPUs (AMD EPYC)."]}}